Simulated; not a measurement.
{"formula": "Na3SbO3", "space_group": "I-43m", "property": "phonon spectrum", "method": {"name": "harmonic phonons by finite displacements in r²SCAN", "program": "The DFT code for the forces and phonopy 4.13 for the interpolation, with our own scripts for the force constants and sums", "known_error": "In our tests of r²SCAN on insulators without moments, the highest optical frequency at Γ, without any longitudinal shift, was typically 1.3% from the measured one (91 crystals) and the entropy at 298 K 1.2% (62), with nine in ten within about 6 and 4%, but one soft polar mode was 30% too low."}, "notes": ["The force constants are from frozen waves at 3 distinct wavevectors, on a superlattice that is at least 16 Å across.", "The LO–TO splitting is from Born charges and ε∞ found by perturbation theory with r²SCAN.", "The sums over the modes are given whether or not the crystal survives to each temperature, and leave out anharmonicity and thermal expansion.", "An instability between the calculated wavevectors could be missed, as could a weak one to a uniform strain.", "The Debye temperature is that of a Debye spectrum with the same mean frequency, and can lie far from the usual one, which rests on the sound waves.", "The dispersion's lines are in the reciprocal axes of the conventional cell, and run from Γ up to the wave that doubles the primitive cell. A point with * is interpolated, which is least sure for the lowest branches, and can make a real mode imaginary. At ζ = 0 the longitudinal modes have their shift for that direction.", "The values leave out spin–orbit coupling.", "The remaining notes are on the crystal's structure and ground state.", "The gap in r²SCAN is typically 20 to 30% too narrow, by our tests."], "structure": {"cell": {"a": 9.465}, "sites": [["Na", "24g", 0.1216, 0.1216, 0.3972], ["Sb", "8c", 0.3547, 0.3547, 0.3547], ["O", "24g", 0.1304, 0.1304, 0.6486]], "relaxed_in": "r²SCAN", "starting_structure": "a calculated one from the Materials Project"}, "values": {"has_imaginary_modes": false, "highest_frequency_cm-1": 673, "optical_frequencies_at_gamma_cm-1": [87, 87, 87, 101, 101, 101, 102, 102, 106, 148, 148, 148, 150, 150, 150, 162, 162, 162, 165, 170, 170, 170, 173, 173, 190, 190, 190, 193, 193, 193, 197, 209, 209, 209, 213, 213, 213, 229, 232, 232, 232, 236, 236, 252, 252, 252, 259, 259, 264, 264, 264, 271, 274, 274, 274, 280, 280, 332, 332, 332, 347, 347, 356, 356, 356, 358, 368, 368, 368, 579, 579, 579, 606, 606, 606, 610, 610, 632, 632, 632, 672], "frequencies_at_zone_boundary_cm-1": {"N": [65, 67, 69, 73, 74, 79, 92, 94, 98, 100, 101, 105, 131, 131, 136, 153, 153, 155, 156, 157, 164, 165, 168, 170, 174, 175, 176, 179, 183, 190, 191, 200, 205, 206, 218, 219, 222, 223, 226, 227, 232, 232, 233, 233, 241, 245, 245, 248, 248, 251, 253, 257, 258, 264, 268, 271, 271, 275, 279, 280, 330, 337, 340, 341, 351, 352, 353, 355, 371, 374, 376, 385, 580, 580, 580, 588, 597, 617, 620, 624, 635, 641, 659, 672], "H": [66, 66, 66, 77, 77, 77, 87, 87, 87, 116, 116, 116, 123, 123, 123, 154, 154, 154, 159, 159, 159, 168, 168, 168, 170, 170, 188, 188, 192, 192, 192, 197, 208, 208, 208, 214, 214, 214, 226, 226, 226, 238, 240, 240, 240, 252, 252, 256, 256, 256, 259, 259, 259, 260, 260, 272, 272, 272, 282, 302, 330, 330, 330, 338, 338, 338, 345, 345, 380, 380, 380, 400, 573, 573, 573, 586, 586, 586, 634, 634, 634, 655, 655, 669]}, "dispersion_cm-1": {"(ζ, 0, 0)": {"ζ = 0": [0, 0, 0, 87, 87, 87, 101, 101, 101, 102, 102, 106, 148, 148, 148, 150, 150, 154, 162, 162, 162, 165, 170, 170, 170, 173, 173, 190, 190, 193, 193, 193, 193, 197, 209, 209, 209, 213, 213, 217, 229, 232, 232, 232, 236, 236, 252, 252, 253, 259, 259, 264, 264, 271, 274, 274, 274, 280, 280, 281, 332, 332, 347, 347, 353, 356, 356, 356, 358, 368, 368, 384, 579, 579, 606, 606, 606, 610, 610, 614, 632, 632, 663, 672], "ζ = 1/2*": [48, 48, 78, 82, 82, 83, 88, 93, 93, 95, 104, 111, 134, 134, 136, 154, 154, 154, 157, 159, 159, 166, 166, 171, 171, 173, 184, 184, 185, 190, 194, 199, 200, 200, 215, 215, 219, 219, 219, 223, 223, 237, 239, 239, 241, 245, 245, 248, 254, 257, 260, 263, 263, 265, 268, 268, 270, 271, 279, 288, 330, 330, 339, 340, 350, 351, 351, 351, 374, 374, 374, 390, 578, 578, 582, 595, 595, 600, 623, 633, 633, 640, 660, 671], "ζ = 1": [66, 66, 66, 77, 77, 77, 87, 87, 87, 116, 116, 116, 123, 123, 123, 154, 154, 154, 159, 159, 159, 168, 168, 168, 170, 170, 188, 188, 192, 192, 192, 197, 208, 208, 208, 214, 214, 214, 226, 226, 226, 238, 240, 240, 240, 252, 252, 256, 256, 256, 259, 259, 259, 260, 260, 272, 272, 272, 282, 302, 330, 330, 330, 338, 338, 338, 345, 345, 380, 380, 380, 400, 573, 573, 573, 586, 586, 586, 634, 634, 634, 655, 655, 669]}, "(ζ, ζ, 0)": {"ζ = 0": [0, 0, 0, 87, 87, 87, 101, 101, 101, 102, 102, 106, 148, 148, 148, 150, 150, 154, 162, 162, 162, 165, 170, 170, 170, 173, 173, 190, 190, 193, 193, 193, 193, 197, 209, 209, 209, 213, 213, 217, 229, 232, 232, 232, 236, 236, 252, 252, 253, 259, 259, 264, 264, 271, 274, 274, 274, 280, 280, 281, 332, 332, 347, 347, 353, 356, 356, 356, 358, 368, 368, 384, 579, 579, 606, 606, 606, 610, 610, 614, 632, 632, 663, 672], "ζ = 1/4*": [36, 36, 58, 83, 87, 87, 93, 96, 98, 99, 100, 107, 139, 140, 141, 151, 153, 155, 157, 158, 161, 166, 170, 170, 171, 175, 178, 183, 184, 191, 195, 199, 201, 205, 209, 210, 213, 217, 219, 220, 226, 228, 235, 238, 243, 244, 247, 248, 250, 256, 259, 261, 266, 269, 269, 272, 272, 277, 278, 279, 331, 334, 342, 347, 350, 354, 355, 355, 367, 371, 372, 384, 578, 580, 589, 594, 601, 616, 617, 623, 634, 635, 661, 672], "ζ = 1/2": [65, 67, 69, 73, 74, 79, 92, 94, 98, 100, 101, 105, 131, 131, 136, 153, 153, 155, 156, 157, 164, 165, 168, 170, 174, 175, 176, 179, 183, 190, 191, 200, 205, 206, 218, 219, 222, 223, 226, 227, 232, 232, 233, 233, 241, 245, 245, 248, 248, 251, 253, 257, 258, 264, 268, 271, 271, 275, 279, 280, 330, 337, 340, 341, 351, 352, 353, 355, 371, 374, 376, 385, 580, 580, 580, 588, 597, 617, 620, 624, 635, 641, 659, 672]}, "(ζ, ζ, ζ)": {"ζ = 0": [0, 0, 0, 87, 87, 87, 101, 101, 101, 102, 102, 106, 148, 148, 148, 150, 150, 154, 162, 162, 162, 165, 170, 170, 170, 173, 173, 190, 190, 193, 193, 193, 193, 197, 209, 209, 209, 213, 213, 217, 229, 232, 232, 232, 236, 236, 252, 252, 253, 259, 259, 264, 264, 271, 274, 274, 274, 280, 280, 281, 332, 332, 347, 347, 353, 356, 356, 356, 358, 368, 368, 384, 579, 579, 606, 606, 606, 610, 610, 614, 632, 632, 663, 672], "ζ = 1/2*": [69, 69, 69, 71, 71, 82, 82, 82, 106, 107, 107, 107, 126, 126, 126, 159, 159, 159, 162, 162, 162, 163, 163, 163, 174, 174, 177, 177, 177, 186, 207, 207, 207, 213, 213, 213, 225, 225, 225, 229, 229, 229, 235, 235, 243, 243, 243, 252, 252, 252, 255, 255, 255, 263, 264, 264, 264, 274, 274, 274, 346, 346, 346, 346, 346, 348, 348, 348, 374, 374, 374, 382, 579, 579, 589, 589, 589, 619, 619, 619, 646, 646, 646, 673], "ζ = 1": [66, 66, 66, 77, 77, 77, 87, 87, 87, 116, 116, 116, 123, 123, 123, 154, 154, 154, 159, 159, 159, 168, 168, 168, 170, 170, 188, 188, 192, 192, 192, 197, 208, 208, 208, 214, 214, 214, 226, 226, 226, 238, 240, 240, 240, 252, 252, 256, 256, 256, 259, 259, 259, 260, 260, 272, 272, 272, 282, 302, 330, 330, 330, 338, 338, 338, 345, 345, 380, 380, 380, 400, 573, 573, 573, 586, 586, 586, 634, 634, 634, 655, 655, 669]}}, "density_of_states": {"bin_width_cm-1": 40, "percent_of_modes": [0, 5, 9, 10, 14, 15, 18, 1, 10, 5, 0, 0, 0, 0, 6, 5, 3]}, "mean_frequency_cm-1": 271, "mean_frequency_by_element_cm-1": {"Na": 204, "Sb": 165, "O": 375}, "debye_temperature_of_the_mean_frequency_K": 521, "widest_gap_cm-1": 173, "branch_groups": [{"branches": 12, "range_cm-1": [0, 116], "kinetic_energy_percent": {"Sb": 71, "O": 16, "Na": 14}}, {"branches": 48, "range_cm-1": [123, 302], "kinetic_energy_percent": {"Na": 70, "O": 26}}, {"branches": 12, "range_cm-1": [330, 400], "kinetic_energy_percent": {"O": 90}}, {"branches": 12, "range_cm-1": [573, 673], "kinetic_energy_percent": {"O": 90}}], "zero_point_energy_meV_per_atom": 50.5, "vibrational_free_energy_meV_per_atom": {"50 K": 50, "100 K": 48, "200 K": 36, "298 K": 15, "600 K": -90, "1000 K": -286}, "vibrational_entropy_J_per_K_mol_atoms": {"50 K": 1.7, "100 K": 6.6, "200 K": 16.8, "298 K": 24.7, "600 K": 40.5, "1000 K": 52.9}, "isochoric_heat_capacity_J_per_K_mol_atoms": {"50 K": 3.9, "100 K": 10.8, "200 K": 18.2, "298 K": 21.2, "600 K": 23.8, "1000 K": 24.5}, "isochoric_specific_heat_at_298_K_J_per_g_K": 0.62, "mean_on_site_force_constant_N_per_m": {"Na": 61, "Sb": 383, "O": 161}, "rms_displacement_along_one_axis_at_298_K_Å": {"Na": 0.109, "Sb": 0.087, "O": 0.102}, "rms_displacement_along_one_axis_at_0_K_Å": {"Na": 0.063, "Sb": 0.037, "O": 0.062}}, "ground_state": {"method": "r²SCAN", "program": "dft", "energy_above_hull_meV_per_atom": 0, "magnetic_order": "none"}, "notes_on_the_results": {"notes": ["The optical frequencies at Γ are without the shift of the longitudinal modes, which takes none above the highest.", "The zone's boundary is listed only where a wave doubles the cell. The softest mode there has 55% of its kinetic energy on Sb, 29% on Na and 16% on O, and moves the atoms mostly across the wavevector."]}, "run_times": {"this_property": ["r²SCAN single point (28 atoms, 32 k-points): 22 s on 4 vCPUs (AMD EPYC).", "r²SCAN single point, 41 runs: from 11 s (28 atoms, 32 k-points) to 35 s (56 atoms, 16 k-points) on 16 vCPUs, summing to 15 min.", "r²SCAN DFPT permittivity and Born charges with their ground state (28 atoms, 3×3×3 k-mesh, further k-points of its own for the field's response): 16 s on 16 vCPUs (AMD EPYC).", "phonopy, phonon spectrum and thermal properties from given force constants (28 atoms): 5 s on 4 vCPUs (AMD EPYC).", "phonopy, phonon density of states from given force constants (28 atoms): 3 s on 4 vCPUs (AMD EPYC).", "phonopy, phonon dispersion from given force constants (28 atoms): 3 s on 4 vCPUs (AMD EPYC).", "Together these used 4.2 vCPU-hours."]}}